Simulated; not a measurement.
{"formula": "CaAl3", "space_group": "R-3m", "property": "Bader charges", "method": {"name": "r²SCAN, with Bader's analysis of the density", "program": "our DFT code", "known_error": "In our tests on over 100 crystals, our DFT code's and VASP's mean charges of an element differed by 0.01 e in the median, and by about 0.3 e at most, in perchlorates, where our DFT code's match a calculation with all the electrons."}, "notes": ["Sites are numbered by element in the order of the structure's list, and are given only where an element's atoms differ by 0.05 e or more.", "A Bader charge is not an oxidation state: in a salt it's usually smaller, and in an alloy it also counts how the atoms share the space.", "Our own script averages the atoms' charges, and gives any maximum of the density on a bond between two like atoms of a non-metal or metalloid to those atoms.", "Electrons between the atoms, as in an electride, count as an atom's unless the density has a maximum there."], "values": {"mean_charges_e": {"Ca": 1.29, "Al": -0.43}, "charges_of_unlike_sites_e": {"Ca1": 1.34, "Ca2": 1.26, "Al1": -0.5, "Al2": -0.52, "Al3": -0.39}, "mean_basin_volumes_Å3": {"Ca": 14.7, "Al": 22.2}}, "structure": {"cell": {"a": 5.633, "c": 26.619}, "sites": [["Ca", "3a", 0, 0, 0], ["Ca", "6c", 0, 0, 0.1423], ["Al", "3b", 0, 0, 0.5], ["Al", "6c", 0, 0, 0.3352], ["Al", "18h", 0.1637, 0.8363, 0.2511]], "relaxed_in": "r²SCAN", "starting_structure": "a calculated one from the Alexandria database"}, "ground_state": {"method": "r²SCAN", "program": "our DFT code", "energy_above_hull_meV_per_atom": 8, "magnetic_order": "none"}, "run_times": {"this_property": ["Our DFT code, r²SCAN single point with Bader charges (12 atoms, 392 k-points): 20 s on 4 vCPUs (AMD EPYC)."]}}